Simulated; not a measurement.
{"formula": "HfTiO4", "space_group": "I4_1md", "property": "elastic stiffness", "method": {"name": "r²SCAN, from the stresses under strains of about 1% with the atoms relaxed, at 0 K", "program": "dft", "known_error": "In our tests of r²SCAN on semiconductors and insulators without moments, the bulk modulus was typically 6% from the measured one (167 crystals), and the shear modulus 4%, mostly too high (57)."}, "notes": ["The constants are the independent ones, in Voigt's notation, with x along a and y in the plane of a and b.", "The first three moduli are a polycrystal's, as Hill's means of Reuss's and Voigt's bounds, and they give the sound speeds and the Debye temperature. The hydrostatic bulk modulus is a single crystal's, in the limit of zero pressure. The minimum conductivity is Cahill's estimate of what vibrations alone would carry in the same solid fully disordered, at high temperature, and isn't the crystal's.", "An elastically stable crystal can still have unstable vibrations.", "The values leave out spin–orbit coupling.", "The remaining notes are on the crystal's structure and ground state.", "The gap in r²SCAN is typically 20 to 30% too narrow, by our tests."], "caution": "Some of these results are doubtful; see the notes after them.", "structure": {"cell": {"a": 6.678, "c": 6.177}, "sites": [["Hf", "4a", 0, 0, 0], ["Ti", "4a", 0, 0, 0.4995], ["O", "8b", 0, 0.1923, 0.2641], ["O", "8b", 0, 0.1966, 0.7374]], "relaxed_in": "r²SCAN", "starting_structure": "a calculated one from the Alexandria database"}, "values": {"bulk_modulus_GPa": 228, "shear_modulus_GPa": 108, "young_modulus_GPa": 280, "poisson_ratio": 0.29, "elastically_stable": true, "density_g_per_cm3": 7.0, "hydrostatic_bulk_modulus_GPa": 223, "bulk_modulus_bounds_GPa": [223, 232], "shear_modulus_bounds_GPa": [91.5, 125], "universal_anisotropy_index": 1.9, "bulk_over_shear_modulus": 2.1, "young_moduli_along_x_y_z_GPa": [405, 405, 405], "linear_compressibilities_along_x_y_z_per_TPa": [1.8, 1.8, 0.88], "longitudinal_sound_speed_km_per_s": 7.29, "transverse_sound_speed_km_per_s": 3.93, "mean_sound_speed_km_per_s": 4.39, "debye_temperature_K": 579, "minimum_lattice_thermal_conductivity_W_per_m_K": 1.7}, "measured": ["Measured on HfTiO4 (columbite-type (alpha-PbO2), disordered cations, Pbcn): bulk modulus 147 GPa (ceramic, 300 K, high-pressure x-ray diffraction).", "Measured on HfTiO4 (Pbcn): density 7.21 g/cm³."], "ground_state": {"method": "r²SCAN", "program": "dft", "energy_above_hull_meV_per_atom": 50, "magnetic_order": "none"}, "notes_on_the_results": {"notes": ["The crystal is so anisotropic that its polycrystal's shear modulus, and what follows from that, is only a rough guide.", "The remaining notes are on the crystal's structure and ground state.", "Another structure of this formula, one from the Materials Project in space group P1, lies 21 meV per atom below the crystal."]}, "run_times": {"this_property": ["r²SCAN relaxation in a fixed cell for the elastic constants, 2 runs (12 atoms, 5×5×5 k-mesh): 25 s (8 steps) and 30 s (9 steps) on 16 vCPUs (AMD EPYC).", "r²SCAN relaxation in a fixed cell for the elastic constants, 3 runs (12 atoms, 5×5×5 k-mesh): from 22 s (4 steps) to 38 s (5 steps) on 4 vCPUs (AMD EPYC), summing to 98 s.", "Together these used 21 vCPU-minutes."]}}